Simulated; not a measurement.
{"formula": "AcPuPO2", "space_group": "Cmcm", "property": "Bader charges", "method": {"name": "r²SCAN, with Bader's analysis of the density", "program": "our DFT code", "known_error": "In our tests on over 100 crystals, our DFT code's and VASP's mean charges of an element differed by 0.01 e in the median, and by about 0.3 e at most, in perchlorates, where our DFT code's match a calculation with all the electrons."}, "notes": ["A Bader charge is not an oxidation state: in a salt it's usually smaller, and in an alloy it also counts how the atoms share the space.", "Our own script averages the atoms' charges, and gives any maximum of the density on a bond between two like atoms of a non-metal or metalloid to those atoms.", "The values leave out spin–orbit coupling.", "The remaining notes are on the crystal's structure and ground state.", "A partly filled 5f shell has several states in r²SCAN, and a calculation can end in one that is up to 0.1 eV per atom above the lowest, with another gap and another ranking of the magnetic orders.", "r²SCAN puts the filled 5f levels of plutonium too high and the empty ones too low, so the real gap may be much wider than r²SCAN's, as it was by 1.5 to 2 eV in our tests of three dioxides.", "The ground state's two gaps alone don't show whether spin–orbit coupling has inverted the bands.", "With spin–orbit coupling a gap in r²SCAN is usually too narrow, unless the bands are inverted, so it needn't be nearer the real one than the gap without.", "r²SCAN can choose the wrong magnetic order, or give one to a crystal that really has none."], "caution": "The crystal's structure or ground state is in some doubt; see the notes after the results.", "values": {"mean_charges_e": {"Ac": 2.21, "Pu": 1.93, "P": -1.54, "O": -1.3}, "mean_basin_volumes_Å3": {"Ac": 22.3, "Pu": 18.1, "P": 28.3, "O": 14.1}}, "structure": {"cell": {"a": 4.049, "b": 12.373, "c": 7.735}, "sites": [["Ac", "4c", 0, 0.2696, 0.25], ["Pu", "4a", 0, 0, 0], ["P", "4c", 0, 0.5403, 0.25], ["O", "8f", 0, 0.1657, 0.5566]], "relaxed_in": "r²SCAN", "starting_structure": "a calculated one from the Alexandria database"}, "ground_state": {"method": "r²SCAN", "program": "our DFT code", "energy_above_hull_meV_per_atom": 23, "magnetic_order": "antiferromagnetic"}, "notes_on_the_results": {"notes": ["The remaining notes are on the crystal's structure and ground state.", "The ground state's moments on plutonium are the spins alone, without the orbital moments that spin–orbit coupling brings. The real moments on plutonium, and their order, may be quite different, or they may vanish."]}, "run_times": {"this_property": ["Our DFT code, r²SCAN single point with Bader charges (20 atoms, 120 k-points, spin-polarised): 1.7 min on 16 vCPUs (Intel Xeon)."]}}